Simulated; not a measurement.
{"formula": "CdO", "space_group": "F-43m", "property": "spin–orbit splittings at the band edges", "method": {"name": "r²SCAN with spin–orbit coupling", "program": "dft", "known_error": "In our tests on 11 semiconductors with no atom heavier than tellurium, r²SCAN's split-off energies were typically 5% under the measured ones (in Carrier and Wei, arXiv:cond-mat/0403409), while its gaps are usually too narrow, and its spin splittings have had only one test against measurement (Sakano et al., arXiv:1205.3005)."}, "notes": ["The bands, and so the gap, were made self-consistent with spin–orbit coupling, with no atom moved.", "The remaining notes are on the crystal's structure and ground state.", "The gap of an oxide of Zn, Cd, In or tetravalent Sn in r²SCAN is often half the real one."], "structure": {"cell": {"a": 5.072}, "sites": [["Cd", "4a", 0, 0, 0], ["O", "4c", 0.25, 0.25, 0.25]], "relaxed_in": "r²SCAN", "starting_structure": "a calculated one from the Open Quantum Materials Database"}, "values": {"r²SCAN_gap_without_the_coupling_eV": 0.06, "r²SCAN_gap_with_the_coupling_eV": 0.0}, "measured": ["Measured on CdO (Fm-3m): optical gap 2.1 eV (mostly optical gaps, may exceed electronic gap).", "Measured on CdO (Fm-3m): optical gap 2.1 eV (mostly optical values, may exceed electronic gap)."], "ground_state": {"method": "r²SCAN", "program": "dft", "energy_above_hull_meV_per_atom": 93, "magnetic_order": "none"}, "notes_on_the_results": {"notes": ["With the coupling any gap is under 0.05 eV in this functional, so there are no band edges to tell of.", "HSE06 with the coupling keeps a gap, of 0.97 eV.", "The remaining notes are on the crystal's structure and ground state.", "The crystal lies 93 meV per atom above another structure of this formula, a measured one (COD 9006671) in space group Fm-3m."]}, "run_times": {"this_property": ["r²SCAN+SOC single point with band energies (2 atoms, 9×9×9 k-mesh, with a search for the band edges over many further k-points): 8 s on 4 vCPUs (AMD EPYC)."]}}